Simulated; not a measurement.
{"formula": "LaFe6Si6", "space_group": "P6/mmm", "property": "altermagnetism and spin splitting", "method": {"name": "r²SCAN", "program": "dft", "known_error": "Its classing of a given order agreed with a second analysis for all 137 antiferromagnets in our tests, so it is as sure as the calculated order and structure."}, "notes": ["The remaining notes are on the crystal's structure and ground state.", "r²SCAN puts the magnetic metals Cr, Fe and Co too low in energy beside many of their compounds, so one that has been made can seem unstable, most of all where that element is among its competing phases.", "r²SCAN can give a metal moments that are too large, or that the real one lacks, and can choose the wrong order."], "values": {"is_altermagnet": false, "largest_spin_moment_within_a_sphere_μB": 2.39, "best_other_order_less_best_altermagnet_meV_per_magnetic_atom": -290}, "structure": {"cell": {"a": 5.041, "c": 8.015}, "sites": [["La", "1a", 0, 0, 0], ["Fe", "6i", 0.5, 0, 0.2552], ["Si", "2c", "1/3", "2/3", 0], ["Si", "2d", "1/3", "2/3", 0.5], ["Si", "2e", 0, 0, 0.355]], "relaxed_in": "r²SCAN", "starting_structure": "a guess, made by putting other elements into a known structure and scaling its cell"}, "ground_state": {"method": "r²SCAN", "program": "dft", "energy_above_hull_meV_per_atom": 126, "magnetic_order": "antiferromagnetic"}, "notes_on_the_results": {"notes": ["In the calculated order, spins are parallel out to 2.52 Å, and opposed in all of the Fe–Fe pairs at 3.92 Å and in all at 4.09 Å. The real crystal's pattern can be another.", "It isn't an altermagnet, since an inversion takes one spin's atoms to the other's, which makes the two spins' bands the same at every k-point. Of the orders that were searched, the best altermagnet lies 290 meV per Fe higher. That compares the best order of each sort on the structure and k-points of the search's rougher runs, and so leaves out what each gains by relaxing."]}}